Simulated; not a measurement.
{"formula": "Sr10CuFe4O20", "space_group": "I4/m", "property": "Bader charges", "method": {"name": "r²SCAN+U (U = 3 eV on Cu and 2.5 eV on Fe), with Bader's analysis of the density", "program": "our DFT code", "known_error": "In our tests on over 100 crystals, our DFT code's and VASP's mean charges of an element differed by 0.01 e in the median, and by about 0.3 e at most, in perchlorates, where our DFT code's match a calculation with all the electrons."}, "notes": ["Sites are numbered by element in the order of the structure's list, and are given only where an element's atoms differ by 0.05 e or more.", "A Bader charge is not an oxidation state: in a salt it's usually smaller, and in an alloy it also counts how the atoms share the space.", "Our own script averages the atoms' charges, and gives any maximum of the density on a bond between two like atoms of a non-metal or metalloid to those atoms.", "Electrons between the atoms, as in an electride, count as an atom's unless the density has a maximum there.", "The remaining notes are on the crystal's structure and ground state.", "r²SCAN+U can choose the wrong magnetic order, or give one to a crystal that really has none."], "caution": "The crystal's structure or ground state is in some doubt; see the notes after the results.", "values": {"mean_charges_e": {"Sr": 1.6, "Cu": 1.31, "Fe": 1.94, "O": -1.25}, "charges_of_unlike_sites_e": {"O1": -1.21, "O2": -1.36, "O3": -1.2, "O4": -1.21, "O5": -1.28}, "mean_basin_volumes_Å3": {"Sr": 16.1, "Cu": 7.7, "Fe": 6.5, "O": 13.3}}, "structure": {"cell": {"a": 8.614, "c": 12.387}, "sites": [["Sr", "4e", 0, 0, 0.3578], ["Sr", "16i", 0.0975, 0.2947, 0.1423], ["Cu", "2a", 0, 0, 0], ["Fe", "8h", 0.1995, 0.6002, 0], ["O", "4c", 0, 0.5, 0], ["O", "4e", 0, 0, 0.1628], ["O", "8h", 0.1041, 0.7926, 0], ["O", "8h", 0.2997, 0.4002, 0], ["O", "16i", 0.0978, 0.2999, 0.3451]], "relaxed_in": "r²SCAN+U (U = 3 eV on Cu and 2.5 eV on Fe)", "starting_structure": "a guess, made by putting other elements into another crystal's structure, and relaxing or resizing it with learned potentials"}, "ground_state": {"method": "r²SCAN+U", "program": "our DFT code", "energy_above_hull_meV_per_atom": 3, "magnetic_order": "ferrimagnetic", "kind_of_order_is_decided_in_this_method": false}, "notes_on_the_results": {"notes": ["The remaining notes are on the crystal's structure and ground state.", "The magnetic order is undecided, since the lowest states are too close to rank with confidence.", "The Cu ions lie on a symmetry axis and, by a rough count from the net moment, may have their d level partly filled, and no run started from a Jahn–Teller distortion that alternates from ion to ion. So r²SCAN+U could have missed a gap that needs such a distortion, or an order of the orbitals or charges.", "The crystal comes out as a metal with its U, which suits insulators: a U favours moments, and an order of charges or orbitals that would open a gap can be missed."]}, "run_times": {"this_property": ["Our DFT code, r²SCAN+U single point with Bader charges (35 atoms, 200 k-points, spin-polarised): 1.8 min on 16 vCPUs (Intel Xeon)."]}}